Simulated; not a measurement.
{"series": "The residual resistivity of Al3Ta (D022) with defects, about 6 for each 100 of all the crystal's sites", "what_changes": "the defect", "about": "These values are gathered from the members' own records, and the series may have further members that aren't given here. A pair of members is compared in the methods that have both. The methods disagree on it if two put it in opposite orders, each by more than any stated margin, and it's otherwise too close to tell if one is within that margin. Signs are counted likewise. A percentage is null where the mean size is within the margin. Agreement between methods doesn't show that they're right.", "quantities": [{"quantity": "the residual resistivity, in µΩ·cm", "methods_and_checks": ["The Kubo–Greenwood formula on plane-wave DFT in VASP, with our own extrapolation from an added scattering rate η to none, in three random supercells of about 200 sites, with their atoms at rest after relaxations by a learned potential and then PBEsol. The cells' scatter leaves a value unsure by several per cent or more, in all the methods alike, so close members' order is unsure. We didn't calculate whether a crystal would hold so much disorder. We compared about 680 of our results with about 3 defects for each 100 sites, in PBEsol, with the dilute limit by another method and program, which they needn't match exactly. In hosts with ample carriers, about 530 defects with no spin gave a median of 0.99 times that limit, with four fifths between 0.78 and 1.22 times, and all between 0.3 and 2.5. Another 70 weak scatterers, whose limit is under 5 µΩ·cm, gave 0.8 to 2.3 times, and 34 that were run with spin 0.2 to 1.9. In semimetals and other hosts with few carriers, 46 gave 0.1 to 3.3 times. That leaves out the cases that we call unresolved and ten whose guests lay in another place, and no larger amount was compared. The functionals share these errors, so their spread is no bound on them. This method narrowly passed its lab check on crystals. r²SCAN (or PBEsol, for three with moments) was off by a factor of 1.32 on average, where our limit for passing is 1.35, against the measured residual resistivities of 21 crystals with 2 to 26% of vacancies or solutes. It gave 0.6 to 1.3 times the measured value, but 3.5 times for one nitride whose perfect crystal is unstable. It put in the right order all ten pairs that differ only in amount, and whose measured values differ by over 20%. None had interstitials or exchanged atoms, and none was of NiAl, TiN, Ru, Mo, Rh or Ir."], "members": [{"member": "Al on sites of Ta", "note": "The perfect crystal should give zero, but gives 67 µΩ·cm in r²SCAN, 23 µΩ·cm in PBEsol and 28 µΩ·cm in LDA, as the fit can take low transitions between a crystal's own bands for scattering. So the method may not resolve this value, which could be much too high. The perfect crystal has few or slow carriers, which so few k-points sample poorly, so with few or weak defects the value may be off severalfold. Spin–orbit coupling, which these values lack, raised the resistivity of a lone defect of their sort by 93% in our other runs.", "r²SCAN": 186.0, "PBEsol": 178.0, "LDA": 180.0}, {"member": "Ta on sites of Al", "note": "Above about 300 µΩ·cm, localisation and the functionals' too small gaps matter, so the true value may be far higher. The perfect crystal should give zero, but gives 67 µΩ·cm in r²SCAN and 28 µΩ·cm in LDA, as the fit can take low transitions between a crystal's own bands for scattering. But these cells' spectrum in PBEsol is flat on average up to 0.3 eV, and each method's value is within 10% of what its lowest 0.05 eV gives with no fit, so the fit probably doesn't err so here. The perfect crystal has few or slow carriers, which so few k-points sample poorly, so with few or weak defects the value may be off severalfold. Spin–orbit coupling, which these values lack, raised the resistivity of a lone defect of their sort by 147% in our other runs.", "r²SCAN": 304.0, "PBEsol": 279.0, "LDA": 281.0}, {"member": "vacancies on sites of Al", "note": "The perfect crystal should give zero, but gives 67 µΩ·cm in r²SCAN, 23 µΩ·cm in PBEsol and 28 µΩ·cm in LDA, as the fit can take low transitions between a crystal's own bands for scattering. So the method may not resolve this value, which could be much too high. The perfect crystal has few or slow carriers, which so few k-points sample poorly, so with few or weak defects the value may be off severalfold. Spin–orbit coupling, which these values lack, raised the resistivity of a lone defect of their sort by 69% in our other runs.", "r²SCAN": 140.0, "PBEsol": 134.0, "LDA": 135.0}, {"member": "vacancies on sites of Ta", "note": "Above about 300 µΩ·cm, localisation and the functionals' too small gaps matter, so the true value may be far higher. The perfect crystal should give zero, but gives 67 µΩ·cm in r²SCAN and 28 µΩ·cm in LDA, as the fit can take low transitions between a crystal's own bands for scattering. This value may be too high by about as much. The perfect crystal has few or slow carriers, which so few k-points sample poorly, so with few or weak defects the value may be off severalfold. Spin–orbit coupling, which these values lack, raised the resistivity of a lone defect of their sort by 145% in our other runs.", "r²SCAN": 303.0, "PBEsol": 290.0, "LDA": 290.0}], "agreement": {"margin": 2.0, "all methods": {"on_each_member's_sign": {"agree": 4, "disagree": 0}, "on_each_pair's_order": {"agree": 5, "disagree": 0, "too_close_to_tell": 1}}, "PBEsol against r²SCAN": {"on_each_member's_sign": {"agree": 4, "disagree": 0}, "on_each_pair's_order": {"agree": 5, "disagree": 0, "too_close_to_tell": 1}, "mean_difference": -13.0, "mean_absolute_difference_as_percent_of_the_mean_size": 5.6, "mean_absolute_difference_in_changes_between_members_as_percent_of_their_mean_size": 10.2}, "LDA against r²SCAN": {"on_each_member's_sign": {"agree": 4, "disagree": 0}, "on_each_pair's_order": {"agree": 5, "disagree": 0, "too_close_to_tell": 1}, "mean_difference": -11.8, "mean_absolute_difference_as_percent_of_the_mean_size": 5.0, "mean_absolute_difference_in_changes_between_members_as_percent_of_their_mean_size": 10.0}}}]}